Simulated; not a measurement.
{"formula": "Dy8Rh5C12", "space_group": "C2/m", "property": "electric field gradients and quadrupole couplings", "method": {"name": "r²SCAN", "program": "our DFT code", "known_error": "In our tests on 74 crystals, 83 quadrupole couplings of various elements lay typically 10% from the measured ones, and within 25% four times in five, though small ones can be far off."}, "notes": ["The gradients are for atoms at rest. Vzz is the tensor's principal value of largest size. A site's number counts its element's sites in the structure's order.", "In our tests on five metals of lanthanides with 4f in the core, each relaxed in both codes, our DFT code's and VASP's gradients at atoms other than the lanthanide and Pt differed by up to a quarter, and small ones and their asymmetries by more.", "The remaining notes are on the crystal's structure and ground state.", "Dy is calculated as trivalent, with its 4f electrons held in the core, so their moment and levels are left out. Its PAW file is pslibrary's, regenerated with an added f projector that was set by agreement with VASP."], "caution": "Some of these results are doubtful; see the notes after them.", "values": {"sites": {"Dy1": {"Vzz_1e21_V_per_m2": null}, "Dy2": {"Vzz_1e21_V_per_m2": null}, "Dy3": {"Vzz_1e21_V_per_m2": null}, "Dy4": {"Vzz_1e21_V_per_m2": null}, "Rh1": {"Vzz_1e21_V_per_m2": -13.7, "asymmetry": 0.27}, "Rh2": {"Vzz_1e21_V_per_m2": -22.5, "asymmetry": 0.28}, "Rh3": {"Vzz_1e21_V_per_m2": 11.5, "asymmetry": 0.35}, "C1": {"Vzz_1e21_V_per_m2": -3.66, "asymmetry": 0.01, "Vzz_axis": "towards a neighbouring C"}, "C2": {"Vzz_1e21_V_per_m2": -4.12, "asymmetry": 0.15, "Vzz_axis": "towards a neighbouring C"}, "C3": {"Vzz_1e21_V_per_m2": -4.34, "asymmetry": 0.02, "Vzz_axis": "along a (towards a neighbouring C)"}, "C4": {"Vzz_1e21_V_per_m2": -4.36, "asymmetry": 0.55, "Vzz_axis": "along a (towards a neighbouring C)"}, "C5": {"Vzz_1e21_V_per_m2": -3.57, "asymmetry": 0.66, "Vzz_axis": "along a (towards a neighbouring C)"}, "C6": {"Vzz_1e21_V_per_m2": -3.45, "asymmetry": 0.38, "Vzz_axis": "along a (towards a neighbouring C)"}}}, "structure": {"cell": {"a": 27.802, "b": 3.542, "c": 7.37, "beta": 93.73}, "sites": [["Dy", "4i", 0.2938, 0, 0.882], ["Dy", "4i", 0.3005, 0, 0.3913], ["Dy", "4i", 0.412, 0, 0.1722], ["Dy", "4i", 0.4532, 0, 0.7068], ["Rh", "2a", 0, 0, 0], ["Rh", "4i", 0.1093, 0, 0.4886], ["Rh", "4i", 0.1165, 0, 0.126], ["C", "4i", 0.0229, 0, 0.7551], ["C", "4i", 0.048, 0, 0.6137], ["C", "4i", 0.159, 0, 0.8788], ["C", "4i", 0.1681, 0, 0.3461], ["C", "4i", 0.2071, 0, 0.8697], ["C", "4i", 0.2161, 0, 0.3667]], "relaxed_in": "r²SCAN", "starting_structure": "a calculated one from the Materials Project"}, "ground_state": {"method": "r²SCAN", "program": "our DFT code", "energy_above_hull_meV_per_atom": 0, "magnetic_order_without_4f_moments": "none"}, "notes_on_the_results": {"notes": ["In 10²¹ V/m², Vzz comes out as −5.64 (asymmetry 0.51) at Dy1, −11.9 (asymmetry 0.05) at Dy2, +9.03 (asymmetry 0.16) at Dy3 and +18.1 (asymmetry 0.15) at Dy4. That isn't given as a value, since the 4f electrons are frozen as a round shell, which leaves out their own gradient.", "By Löwdin's projections, C2's p orbital along the axis of Vzz holds 1.21 electrons, and the two across it 1.01 each on average; C3's p orbital along the axis of Vzz holds 1.19 electrons, and the two across it 1.00 each on average; C4's p orbital along the axis of Vzz holds 1.19 electrons, and the two across it 1.00 each on average. These counts move charge from anions to cations, so they compare only between sites with like neighbours, and to about 0.03 electron. In our tests such counts followed large changes of a gradient, but not always those of about 10%.", "At Rh1, Rh2 and Rh3, a coarser mesh of k-points may change the gradient by up to a quarter, or by 0.04 × 10²¹ V/m² where it is small."]}, "run_times": {"this_property": ["Our DFT code, r²SCAN single point with electric field gradients, 2 runs (25 atoms): 24 s (144 k-points) and 60 s (320 k-points) on 16 vCPUs (Intel Xeon).", "Our DFT code, r²SCAN single point (25 atoms, 315 k-points): 85 s on 16 vCPUs (Intel Xeon).", "Together these used 45 vCPU-minutes."]}}